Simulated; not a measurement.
{"formula": "LuBi3O6", "space_group": "R-3", "property": "point defect", "of": {"defect": "F on O's site", "site": ["O", "18f", 0.021, 0.1737, 0.869]}, "method": {"name": "HSE06 supercell at one k-point, with the atoms held where r²SCAN left them after a search in PBEsol, and corrected for its size", "program": "VASP 6.6.1, with our DFT code for the band gap and the permittivities, and pydefect 0.10.1 for the correction", "known_error": "Twenty donors' levels were 0.13 eV from measured ones on average, but the eight deeper than 0.1 eV were 0.3 off and the worst 1.2."}, "notes": ["Only the nearest neighbours are listed, so longer bonds may be left out.", "In such a compound of Bi, HSE06's gap may be too wide as well as too narrow, and the levels' depths err with it.", "The remaining notes are on the crystal's structure and ground state.", "With spin–orbit coupling a gap in r²SCAN is usually too narrow, so it needn't be nearer the real one than the gap without."], "structure": {"cell": {"a": 10.336, "c": 10.951}, "sites": [["Lu", "3a", 0, 0, 0], ["Lu", "3b", 0, 0, 0.5], ["Bi", "18f", 0.0494, 0.257, 0.2058], ["O", "18f", 0.021, 0.1737, 0.869], ["O", "18f", 0.0526, 0.202, 0.3921]], "relaxed_in": "r²SCAN", "starting_structure": "a calculated one from the Materials Project"}, "values": {"host_band_gap_eV": 3.45, "stable_charges": [1, -1], "further_charges_may_be_stable": true, "transition_levels": [{"charges": "+1/-1", "above_valence_band_eV": 2.86, "below_conduction_band_eV": 0.59}]}, "ground_state": {"method": "r²SCAN", "program": "our DFT code", "energy_above_hull_meV_per_atom": 67, "magnetic_order": "none"}, "notes_on_the_results": {"notes": ["Charges from +1 to −1 were calculated, in a supercell of 60 atoms whose images lie 10.3 Å apart. There, at one mean-value k-point, away from Γ, VASP relaxed 13 defect structures with PBEsol, and then, with r²SCAN, the best at each charge that the defect held. A relaxation stops, often at its first step in the second functional, once it is predicted to gain under 4 meV more in the first or 8 meV in the second, and that gain is counted. One that runs out of steps may have up to 50 meV left. The size correction (after Kumagai and Oba) uses a static permittivity of 19 to 41 by axis. Of two sites it is on the one that is lowest at a charge of +1, by 0.09 eV in PBEsol. Its other charges were started only there, and on another site its levels may differ.", "VASP then ran HSE06 on four of the defect's structures and on the perfect cell, with the atoms held. Those are the states that were stable in r²SCAN or might become so, and the hybrid hasn't tested any other charge. The valence-band top is the perfect cell's highest level, moved by r²SCAN's step from its k-point to the true top, and the gap of 3.5 eV is HSE06's by our DFT code. These values leave out spin–orbit coupling, which narrows the ground state's gap by 0.25 eV.", "As the Fermi level rises through the gap, the defect's charge goes from +1 to −1. (+1/−1) lies 2.86 eV above the valence-band top and 0.59 eV below the conduction-band bottom. It takes more than one electron at once, but there the charge 0 lies 0.06 eV higher, so near that a negative U isn't shown.", "Counting from the valence-band top, the study from r²SCAN's energies, in the same gap, has (+1/0) at 2.77 eV; (0/−1) at 2.86 eV. That study's energy at a charge of 0 isn't plain r²SCAN's, whose self-interaction tends to spread a carrier. The trapped electron's energy is taken from its orbital, as calculated in the same structure without that carrier.", "At a charge of +1, it has 1 Lu at 2.19 Å, where O had 2 Bi at 2.21 to 2.43 Å and 1 Lu at 2.22 Å (of which 2 Bi are now 2.73 to 2.77 Å away), and lies 0.5 Å off the site. At a charge of −1, it has 1 Lu at 2.16 Å and 1 Bi at 2.53 Å, where O had 3 Bi at 2.21 to 2.71 Å and 1 Lu at 2.22 Å (of which 2 Bi are now 2.73 to 3.54 Å away), and lies 0.9 Å off the site.", "With self-interaction taken out, the study in r²SCAN traps an electron 0.69 eV from the conduction-band bottom, at a charge of 0. Methods can differ by half an eV or more on such a carrier, even on one structure.", "The remaining notes are on the crystal's structure and ground state.", "Without spin–orbit coupling, a wide gap in r²SCAN of an oxide of Bi is typically within about 10% of the measured edge of absorption."]}, "run_times": {"this_property": ["Our DFT code, r²SCAN single point (20 atoms, 54 k-points): 15 s on 4 vCPUs (AMD EPYC).", "Our DFT code, HSE06 single point with band energies (20 atoms, 54 k-points, bands at 1 k-point): 2.3 min on 16 vCPUs (AMD EPYC).", "Our DFT code, r²SCAN single point with band energies (20 atoms, 54 k-points, bands at 4 k-points): 6 s on 4 vCPUs (AMD EPYC 9R45).", "Our DFT code, r²SCAN DFPT Γ-point phonons, permittivity and Born charges with their ground state (20 atoms, 54 k-points, further k-points of its own for the field's response): 3.7 min on 4 vCPUs (Intel Xeon 6975P-C).", "pydefect, finite-size charge corrections, 22 runs: 2 to 3 s each on 4 vCPUs, summing to 48 s.", "Its runs, timed or not, include those on the perfect crystal, and the semilocal search for the defect's structures."]}}